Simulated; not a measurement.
{"formula": "BaCr2S3", "space_group": "Cmcm", "property": "altermagnetism and spin splitting", "method": {"name": "r²SCAN", "program": "dft", "known_error": "Its classing of a given order agreed with a second analysis for all 137 antiferromagnets in our tests, so it is as sure as the calculated order and structure."}, "notes": ["These values belong to the calculated collinear order, which may well not be the real one, and another order would have others.", "The remaining notes are on the crystal's structure and ground state.", "Without a U, r²SCAN can turn an insulating sulfide or selenide with moments into a metal, as r²SCAN did GaV₄S₈ in our tests, though most such metals had no gap in HSE06 either.", "r²SCAN can give a metal moments that are too large, or that the real one lacks, and can choose the wrong order.", "r²SCAN's large moments on Cr made several metals' volumes over 5% too large in our tests.", "r²SCAN puts the magnetic metals Cr, Fe and Co too low in energy beside many of their compounds, so this crystal's energy above the hull may be too high."], "caution": "The crystal's structure or ground state is in some doubt; see the notes after the results.", "structure": {"cell": {"a": 8.735, "b": 11.811, "c": 5.278}, "sites": [["Ba", "4c", 0, 0.1955, 0.25], ["Cr", "8e", 0.3539, 0, 0], ["S", "4c", 0, 0.6257, 0.25], ["S", "8g", 0.2127, 0.8796, 0.25]], "relaxed_in": "r²SCAN", "starting_structure": "a calculated one from the Alexandria database"}, "values": {"is_altermagnet": false, "largest_spin_moment_within_a_sphere_μB": 2.57, "best_other_order_less_best_altermagnet_meV_per_magnetic_atom": -71}, "ground_state": {"method": "r²SCAN", "program": "dft", "energy_above_hull_meV_per_atom": 153, "magnetic_order": "antiferromagnetic"}, "notes_on_the_results": {"notes": ["In the calculated order, spins are opposed in all of the Cr–Cr pairs at 2.55 Å and in all at 2.64 Å. The real crystal's pattern can be another.", "It isn't an altermagnet, since a translation takes one spin's atoms to the other's, which makes the two spins' bands the same at every k-point. Of the orders that were searched, the best altermagnet lies 71 meV per Cr higher. That compares the best order of each sort on the structure and k-points of the search's rougher runs, and so leaves out what each gains by relaxing.", "The remaining notes are on the crystal's structure and ground state.", "In its magnetic order, a distortion shifts atoms by up to 0.01 Å, which is averaged out in the structure that is given."]}}